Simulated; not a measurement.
{"formula": "B2AsP", "space_group": "P-4m2", "property": "elastic stiffness", "method": {"name": "r²SCAN, from the stresses under strains of about 1% with the atoms relaxed, at 0 K", "program": "dft", "known_error": "In our tests of r²SCAN on semiconductors and insulators without moments, the bulk modulus was typically 6% from the measured one (167 crystals), and the shear modulus 4%, mostly too high (57)."}, "notes": ["The constants are the independent ones, in Voigt's notation, with x along a and y in the plane of a and b.", "The first three moduli are a polycrystal's, as Hill's means of Reuss's and Voigt's bounds, and they give the sound speeds and the Debye temperature. The hydrostatic bulk modulus is a single crystal's, in the limit of zero pressure. The minimum conductivity is Cahill's estimate of what vibrations alone would carry in the same solid fully disordered, at high temperature, and isn't the crystal's.", "An elastically stable crystal can still have unstable vibrations.", "The remaining notes are on the crystal's structure and ground state.", "The gap in r²SCAN is typically 20 to 30% too narrow, by our tests."], "structure": {"cell": {"a": 3.293, "c": 4.661}, "sites": [["B", "2g", 0, 0.5, 0.2624], ["As", "1a", 0, 0, 0], ["P", "1c", 0.5, 0.5, 0.5]], "relaxed_in": "r²SCAN", "starting_structure": "a calculated one from the Alexandria database"}, "values": {"bulk_modulus_GPa": 155, "shear_modulus_GPa": 154, "young_modulus_GPa": 347, "poisson_ratio": 0.13, "elastically_stable": true, "elastic_constants_GPa": {"C11": 375, "C12": 20.6, "C13": 70.4, "C33": 323, "C44": 175, "C66": 126}, "density_g_per_cm3": 4.19, "hydrostatic_bulk_modulus_GPa": 155, "bulk_modulus_bounds_GPa": [155, 155], "shear_modulus_bounds_GPa": [152, 156], "universal_anisotropy_index": 0.13, "bulk_over_shear_modulus": 1.01, "young_moduli_along_x_y_z_GPa": [359, 359, 298], "linear_compressibilities_along_x_y_z_per_TPa": [2.14, 2.14, 2.16], "longitudinal_sound_speed_km_per_s": 9.28, "transverse_sound_speed_km_per_s": 6.06, "mean_sound_speed_km_per_s": 6.64, "debye_temperature_K": 849, "minimum_lattice_thermal_conductivity_W_per_m_K": 2.2}, "ground_state": {"method": "r²SCAN", "program": "dft", "energy_above_hull_meV_per_atom": 29, "magnetic_order": "none"}, "run_times": {"this_property": ["r²SCAN relaxation in a fixed cell for the elastic constants, 4 runs (4 atoms, 392 k-points): from 9 s (2 steps) to 18 s (4 steps) on 4 vCPUs (AMD EPYC), summing to 51 s."]}}